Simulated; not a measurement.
{"formula": "Er2Co12P7", "space_group": "P-6", "property": "magnetic ground state among collinear orders", "method": {"name": "r²SCAN", "program": "our DFT code", "known_error": "On metals of V to Ni other than oxides and halides in our tests, it told rightly whether a magnet has a net moment or is an antiferromagnet in 82 of 96, made strong magnets' net moments 14% too large on average, and gave moments to 13 of 22 that have no magnetic order. Its competing phases and elements may have used any of our builds. Put on one zero, their energies agreed within 0.13 meV per atom in nine of ten, but about one magnetic run in fifty ended in another state."}, "notes": ["The moments are spins alone, and a site's is that within a sphere whose radius is about 0.4 of its atom's shortest bond.", "A label such as Co1 counts that element's sites, in the structure's order.", "The polarisation is averaged over about 0.1 eV.", "Moments that are too large can reverse the polarisation's sign, as they do in iron.", "Er is calculated as trivalent, with its 4f electrons held in the core, so their moment and levels are left out. Its PAW file is pslibrary's, regenerated with an added f projector that was set by agreement with VASP.", "r²SCAN puts the magnetic metals Cr, Fe and Co too low in energy beside many of their compounds, so one that has been made can seem unstable, most of all where that element is among its competing phases.", "In our tests r²SCAN made most magnetic metals' net moments too large, a few by over half. A weak moment can be several times too large, and even a large one may not be real."], "caution": "Some of these results are doubtful; see the notes after them.", "structure": {"cell": {"a": 8.901, "c": 3.573}, "sites": [["Er", "1a", 0, 0, 0], ["Er", "1d", "1/3", "2/3", 0.5], ["Co", "3j", 0.0993, 0.3933, 0], ["Co", "3j", 0.3937, 0.2144, 0], ["Co", "3k", 0.0489, 0.7668, 0.5], ["Co", "3k", 0.5385, 0.1061, 0.5], ["P", "1e", "2/3", "1/3", 0], ["P", "3j", 0.0761, 0.6299, 0], ["P", "3k", 0.2623, 0.0412, 0.5]], "relaxed_in": "r²SCAN", "starting_structure": "a calculated one from the Materials Project"}, "values": {"magnetic_order_without_4f_moments": "ferromagnetic", "kind_of_order_is_decided_in_this_method": true, "net_moment_without_4f_moments_μB_per_formula_unit": 6.63, "magnetisation_without_4f_moments_T": 0.32, "site_moments_without_4f_moments_μB": {"Co1": 0.59, "Co2": 0.35, "Co3": 0.29, "Co4": 1.26, "P1": -0.04}, "spin_polarisation_at_fermi_level_percent_without_4f_moments": 24, "list_of_orders": [{"order": "parallel spins", "energy_meV_per_magnetic_atom": 0}, {"order": "spins opposed in none of the Co1–Co4 pairs at 2.70 Å, none of the Co4–Co4 pairs at 3.04 Å, none at 3.57 Å and 2/3 of the Co1–Co1 pairs at 3.95 Å", "energy_meV_per_magnetic_atom": 14.1}, {"order": "spins opposed in none of the Co1–Co4 pairs at 2.70 Å, 2/3 of the Co4–Co4 pairs at 3.04 Å, none at 3.57 Å and 2/3 of the Co1–Co1 pairs at 3.95 Å", "energy_meV_per_magnetic_atom": 32}]}, "ground_state": {"method": "r²SCAN", "program": "our DFT code", "energy_above_hull_meV_per_atom": 1}, "notes_on_the_results": {"notes": ["By their coarse meshes of k-points, the list's energies can be several meV off.", "This is the lowest state found from 13 collinear starts. The list's distances and energies, per magnetic atom, are from rougher runs with fewer k-points, on the structure relaxed from parallel spins. With the two compared states relaxed and with the full k-points, the best other state lies 11.5 meV per magnetic atom higher. The list leaves out further states, from +43 up. The atoms that count as magnetic here are half of the Co."]}}